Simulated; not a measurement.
{"formula": "IrZnB", "space_group": "P2_1/m", "property": "Bader charges", "method": {"name": "r²SCAN, with Bader's analysis of the density", "program": "our DFT code", "known_error": "In our tests on over 100 crystals, our DFT code's and VASP's mean charges of an element differed by 0.01 e in the median, and by about 0.3 e at most, in perchlorates, where our DFT code's match a calculation with all the electrons."}, "notes": ["A Bader charge is not an oxidation state: in a salt it's usually smaller, and in an alloy it also counts how the atoms share the space.", "Our own script averages the atoms' charges, and gives any maximum of the density on a bond between two like atoms of a non-metal or metalloid to those atoms.", "Electrons between the atoms, as in an electride, count as an atom's unless the density has a maximum there.", "The values leave out spin–orbit coupling."], "structure": {"cell": {"a": 4.204, "b": 2.899, "c": 5.922, "beta": 99.33}, "sites": [["Ir", "2e", 0.1779, 0.25, 0.1708], ["Zn", "2e", 0.7392, 0.25, 0.4445], ["B", "2e", 0.6452, 0.25, 0.0483]], "relaxed_in": "r²SCAN", "starting_structure": "a calculated one from the Alexandria database"}, "values": {"mean_charges_e": {"Ir": -0.55, "Zn": 0.43, "B": 0.12}, "mean_basin_volumes_Å3": {"Ir": 16.9, "Zn": 11.7, "B": 7.0}}, "ground_state": {"method": "r²SCAN", "program": "our DFT code", "energy_above_hull_meV_per_atom": 33, "magnetic_order": "none"}, "run_times": {"this_property": ["Our DFT code, r²SCAN single point with Bader charges (6 atoms, 1,260 k-points): 35 s on 4 vCPUs (AMD EPYC)."]}}